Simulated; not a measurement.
{"formula": "FrLaF4", "space_group": "Pnma", "property": "relaxed structure and formation energy", "method": {"name": "r²SCAN", "program": "dft", "known_error": "On oxides and halides in our tests, it missed measured formation enthalpies by 0.07 eV per atom and volumes by 1% on average."}, "notes": ["A learned potential took the relaxation's first steps, and DFT finished it. No distortion of lower symmetry was looked for, except any that an order of spins or orbitals brings, so the crystal may be unstable against one.", "The values with spin–orbit coupling rest on a further run, with no atom moved. All the others leave it out.", "The hull is built from a list of measured and predicted phases of these elements, in the same method. Most of those were relaxed by a learned potential and then loosely by DFT, which in a few left the potential's cell as it was.", "A label such as F1 counts that element's sites, in the structure's order.", "Our list of phases has no other structure of this formula, so none was compared.", "Nearly all the compounds of Fr from which the hull is built are copies of like elements' compounds, so a missing competing phase is likelier than usual.", "Francium has no stable isotope, so this crystal is radioactive.", "The gap of a halide in r²SCAN is typically 25 to 35% too narrow, by our tests.", "With spin–orbit coupling a gap in r²SCAN is usually too narrow, so it needn't be nearer the real one than the gap without."], "values": {"formation_energy_eV_per_atom": -3.943, "energy_above_hull_meV_per_atom": 0, "band_gap_eV": 6.82, "gap_is_direct": false, "least_direct_gap_eV": 6.87, "density_g_per_cm3": 6.47, "volume_Å3_per_atom": 18.74, "magnetic_order": "none", "formation_energy_with_spin_orbit_eV_per_atom": -3.945, "band_gap_with_spin_orbit_eV": 6.67, "least_direct_gap_with_spin_orbit_eV": 6.7, "dimensions_of_bonding": 3, "is_polar": false, "nearest_neighbours_Å": {"La–F": 2.32, "Fr–F": 2.92}, "neighbours": {"Fr": "9 F at 2.92 to 3.50 Å", "La": "9 F at 2.32 to 2.61 Å", "F1": "1 La at 2.32 Å and 4 Fr (2 at 3.01 and 2 at 3.14 Å)", "F2": "2 La at 2.43 Å (107° apart) and 2 Fr at 2.92 and 3.24 Å", "F3": "3 La (1 at 2.54 and 2 at 2.61 Å) and 2 Fr at 3.50 Å", "F4": "3 La (1 at 2.49 and 2 at 2.55 Å) and 1 Fr at 2.97 Å"}, "shortest_distances_of_other_pairs_Å": {"Fr–Fr": 3.82, "La–La": 3.9}, "lowest_mixture_of_other_formulas": [{"formula": "Fr2LaF5", "space_group": "Pnma", "share_of_atoms": 0.667, "formation_energy_eV_per_atom": -3.659, "structure_is_by_analogy": true}, {"formula": "LaF3", "space_group": "P-3c1", "share_of_atoms": 0.333, "formation_energy_eV_per_atom": -4.508, "structure_is_from": "the Materials Project"}], "energy_above_that_mixture_meV_per_atom": -2}, "structure": {"cell": {"a": 6.706, "b": 3.904, "c": 17.182}, "sites": [["Fr", "4c", 0.229, 0.25, 0.1966], ["La", "4c", 0.2526, 0.25, 0.9475], ["F", "4c", 0.1086, 0.25, 0.8247], ["F", "4c", 0.1184, 0.25, 0.3801], ["F", "4c", 0.1287, 0.25, 0.5369], ["F", "4c", 0.4919, 0.25, 0.4495]], "relaxed_in": "r²SCAN", "before_relaxation": {"source": "a guess, made by putting other elements into another crystal's structure, with its cell estimated from like compounds, by learned potentials and a fit to DFT's volumes", "space_group": "Pnma", "cell": {"a": 6.722, "b": 3.924, "c": 17.065}, "sites": [["Fr", "4c", 0.2279, 0.25, 0.1981], ["La", "4c", 0.2525, 0.25, 0.9464], ["F", "4c", 0.1038, 0.25, 0.8205], ["F", "4c", 0.1155, 0.25, 0.3763], ["F", "4c", 0.1308, 0.25, 0.5368], ["F", "4c", 0.4934, 0.25, 0.4473]]}}, "notes_on_the_results": {"notes": ["Through its 9 F, La shares faces with 2 La, and edges with 4 La. That count leaves out Fr.", "The formation energy is relative to bcc Fr (a calculated form, as the solid has never been made), double hcp La and F₂ molecules.", "The relaxed crystal is itself among the listed phases, one built by analogy with a form of RbLaF₄.", "No moments survive from a start with parallel spins.", "The band gap is indirect, from a point near k = (0.33, 0.5, 0.5) to Γ. The least direct gap lies at a point near k = (0.22, 0.5, 0.5). Here k is in the reciprocal axes of the conventional cell."]}, "run_times": {"relaxation_and_ground_state": ["The learned potential PET-MAD, first guess at the structure, which DFT may not use (24 atoms): 10 s on 4 vCPUs (Intel Xeon).", "r²SCAN single point, 2 runs (24 atoms): 31 s (16 k-points) and 69 s (20 k-points, spin-polarised) on 4 vCPUs (Intel Xeon).", "r²SCAN single point (24 atoms, 100 k-points): 38 s on 16 vCPUs (Intel Xeon).", "r²SCAN relaxation (24 atoms, 20 k-points, 8 steps): 88 s on 16 vCPUs (Intel Xeon).", "r²SCAN single point with band energies, 2 runs (24 atoms, 24 k-points): 18 s (bands at 20 k-points) and 33 s (bands at 44 k-points) on 16 vCPUs (Intel Xeon).", "r²SCAN+SOC single point with band energies, 2 runs (24 atoms, 16 k-points): 2.8 min (bands at 12 k-points) and 22 min (with a search for the band edges over many further k-points) on 16 vCPUs (Intel Xeon).", "Together these used 7.5 vCPU-hours."]}}